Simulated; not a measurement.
{"formula": "Y8As3Te4Se", "space_group": "R-3m", "property": "electric field gradients and quadrupole couplings", "method": {"name": "r²SCAN+rVV10", "program": "dft", "known_error": "In our tests on 74 crystals, 83 quadrupole couplings of various elements lay typically 10% from the measured ones, and within 25% four times in five, though small ones can be far off."}, "notes": ["The gradients are for atoms at rest. Vzz is the tensor's principal value of largest size. A coupling is the size of eQVzz/h, for the isotope's tabulated quadrupole moment Q (Stone, IAEA, INDC(NDS)-0833, 2021). A site's number counts its element's sites in the structure's order.", "Spin–orbit coupling is left out, which can move the gradients at and beside Te. In our tests it moved some heavy elements' by next to nothing, and Bi's in Bi₂Se₃ by over half."], "caution": "Some of these results are doubtful; see the notes after them.", "values": {"sites": {"Y1": {"Vzz_1e21_V_per_m2": 0.19, "asymmetry": 0.0}, "Y2": {"Vzz_1e21_V_per_m2": 2.44, "asymmetry": 0.21}, "As": {"Vzz_1e21_V_per_m2": -0.72, "asymmetry": 0.26, "Vzz_axis": "at 60° to its shortest bond (to Y)", "isotope": "75As", "quadrupole_coupling_size_MHz": 5.42, "highest_NQR_line_MHz": 2.74}, "Te1": {"Vzz_1e21_V_per_m2": 3.47, "asymmetry": 0.0}, "Te2": {"Vzz_1e21_V_per_m2": 4.22, "asymmetry": 0.14}, "Se": {"Vzz_1e21_V_per_m2": 0.07, "asymmetry": 0.0}}}, "structure": {"cell": {"a": 8.35, "c": 21.135}, "sites": [["Y", "6c", 0, 0, 0.2388], ["Y", "18h", 0.1639, 0.8361, 0.0943], ["As", "9d", 0.5, 0, 0.5], ["Te", "3a", 0, 0, 0], ["Te", "9e", 0.5, 0, 0], ["Se", "3b", 0, 0, 0.5]], "relaxed_in": "r²SCAN+rVV10", "starting_structure": "a calculated one from the Alexandria database"}, "ground_state": {"method": "r²SCAN+rVV10", "program": "dft", "energy_above_hull_meV_per_atom": 13, "magnetic_order": "none"}, "notes_on_the_results": {"notes": ["By Löwdin's projections, As's p orbital along the axis of Vzz holds 1.34 electrons, and the two across it 1.35 each on average. These counts move charge from anions to cations, so they compare only between sites with like neighbours, and to about 0.03 electron. In our tests an imbalance of under 0.2 electron followed the gradient poorly.", "At Y1, Y2, Te1, Te2 and Se, a coarser mesh of k-points may change the gradient by up to a quarter, or by 0.04 × 10²¹ V/m² where it is small."]}, "run_times": {"this_property": ["r²SCAN+rVV10 single point with electric field gradients, 2 runs (16 atoms): 11 s (6×6×6 k-mesh) and 13 s (448 k-points) on 16 vCPUs (AMD EPYC).", "r²SCAN+rVV10 single point (16 atoms, 8×8×8 k-mesh): 35 s on 16 vCPUs (Intel Xeon).", "Together these used 16 vCPU-minutes."]}}